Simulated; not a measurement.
{"formula": "Rb6AuBr3Cl2", "space_group": "C2/m", "property": "Mössbauer parameters", "of": {"nucleus": "197Au"}, "method": {"name": "r²SCAN+rVV10", "program": "dft", "known_error": "Those of linear gold(I) were 11 to 38% too small, and those of square-planar gold(III) up to 1.9 mm/s off, most of all where the measured one is near zero."}, "notes": ["Spin–orbit coupling is left out, which can move the gradients at and beside Au. In our tests it moved some heavy elements' by next to nothing, and Bi's in Bi₂Se₃ by over half.", "The line was fitted to shifts from −1.47 to +2.45 mm/s, so one outside that range may be further off.", "The remaining notes are on the crystal's structure and ground state.", "In our tests on compounds of Rh, Ir, Pd, Pt or Au with oxygen or a halogen, the gap in r²SCAN+rVV10 was typically 30 to 50% narrower than HSE06's, which may itself be too wide."], "structure": {"cell": {"a": 20.789, "b": 4.762, "c": 9.562, "beta": 103.18}, "sites": [["Rb", "4i", 0.1679, 0, 0.0929], ["Rb", "4i", 0.1693, 0, 0.5768], ["Rb", "4i", 0.4961, 0, 0.7462], ["Au", "2a", 0, 0, 0], ["Br", "2c", 0, 0, 0.5], ["Br", "4i", 0.335, 0, 0.1676], ["Cl", "4i", 0.3322, 0, 0.6647]], "relaxed_in": "r²SCAN+rVV10", "starting_structure": "a calculated one from the Alexandria database"}, "values": {"sites": {"Au": {"isomer_shift_mm_per_s": null, "quadrupole_splitting_mm_per_s": 0.14, "Vzz_1e21_V_per_m2": 1.3, "asymmetry": 0.5, "Vzz_axis": "at 58° to its shortest bond (to Rb)"}}}, "ground_state": {"method": "r²SCAN+rVV10", "program": "dft", "energy_above_hull_meV_per_atom": 27, "magnetic_order": "none"}, "notes_on_the_results": {"notes": ["The parameters are for atoms at rest. Velocities are for the γ ray of 77.3 keV. The splitting has the sign of eQVzz, for the ground level's tabulated quadrupole moment Q of +547 mb (Stone, IAEA, INDC(NDS)-0833, 2021).", "At Au the isomer shift comes out as +8.91 mm/s.", "By Löwdin's projections in the DFT code, Au's d orbitals hold 9.96 electrons, and dxy + dx²−y² − (dxz + dyz)/2 − dz² is 0.00, with z along the axis of Vzz. These counts move charge from anions to cations, so they compare only between sites with like neighbours, and to about 0.03 electron. A positive imbalance makes Vzz more positive, but uneven p orbitals, which aren't counted, often outweigh it.", "The isomer shift is against a source in Pt, from the density at the nucleus by a straight line that is fitted to the measured shifts of 12 sites. It misses those by nearly a fifth of their range, so the shift isn't given as a value."]}, "run_times": {"this_property": ["r²SCAN+rVV10 single point with electric field gradients (12 atoms, 96 k-points): 37 s on 4 vCPUs (Intel Xeon).", "r²SCAN+rVV10 single point (12 atoms, 96 k-points): 13 s on 16 vCPUs (Intel Xeon).", "Together these used 5.9 vCPU-minutes."]}}